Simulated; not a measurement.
{"formula": "Ir4Zn", "space_group": "I4/m", "property": "orbital make-up of the electronic states", "method": {"name": "r²SCAN, with Löwdin's projections of the states", "program": "our DFT code", "known_error": "In our tests on 61 crystals, our DFT code and VASP agreed within 0.05 eV on a centre and 1 point on a share nine times in ten, but another choice of orbitals often changes a share by 10 to 60% of itself, and typically moves a centre by 0.1 eV, or by 0.3 for an early metal's d and 0.7 for a metal's p."}, "notes": ["Our DFT code projects the states on free atoms' orbitals, made orthogonal by Löwdin's method, and our own script averages over energy, so counts and shares are approximate.", "A shell's centre is the mean energy of the middle 80% of its filled states, over all its element's atoms, and its marks are the means around their 10% and 90% points. Its count includes its share of the bonds, so a formally empty shell has one too.", "In our tests against measurement (in arXiv:1505.05245 and arXiv:2007.11150), r²SCAN put the d states of Zn and Cd 1.6 to 3.2 eV too high.", "Energies are from the Fermi level, and states are counted down to −12 eV, or −17 for Zn 3d. A shell may have gaps between its marks, so its centre is a mean and needn't be a level. Weight in a distant band can pull a mark far out, and the centre too.", "Densities of states are of both spins, and are converged to about 5%, except beside narrow peaks and in dips. Those at the Fermi level are averaged over about 0.1 eV, so beside a steep edge they take in its tail.", "The rest of the states lies in shells that aren't named, such as most elements' outer s, or in no orbital, as between the atoms. Most metals' empty p shells aren't projected on, so their neighbours' counts and shares take in part of that weight.", "These states are calculated without spin–orbit coupling, which would split Ir 5d."], "values": {"filled_shells": {"Ir 5d": {"electrons_per_atom": 8.0, "centre_eV": -3.61, "lower_mark_eV": -6.7, "upper_mark_eV": -0.9}, "Zn 3d": {"electrons_per_atom": 9.9, "centre_eV": -7.47, "lower_mark_eV": -7.9, "upper_mark_eV": -5.9}}, "states_at_the_fermi_level_per_eV_per_atom": 0.49, "mean_states_per_eV_per_atom_in_ranges_from_the_fermi_level": {"−1.5 to 0 eV": 0.95, "−0.3 to 0 eV": 0.46, "0 to 0.3 eV": 0.81, "0 to 1.5 eV": 0.76}, "shares_at_the_fermi_level_percent": {"Ir 5d": 91, "Zn 3d": 1, "the rest": 8}, "states_at_the_fermi_level_per_eV_per_atom_of_its_element": {"Ir 5d": 0.56, "Zn 3d": 0.018}}, "structure": {"cell": {"a": 6.039, "c": 3.851}, "sites": [["Ir", "8h", 0.1958, 0.3966, 0], ["Zn", "2a", 0, 0, 0]], "relaxed_in": "r²SCAN", "starting_structure": "a calculated one from the Alexandria database"}, "ground_state": {"method": "r²SCAN", "program": "our DFT code", "energy_above_hull_meV_per_atom": 29, "magnetic_order": "none"}, "notes_on_the_results": {"notes": ["Within 1.5 eV of the Fermi level the density of states, per eV and atom and averaged over about 0.1 eV, is highest (1.23) at −1.25 eV. Within 1.5 eV of the Fermi level it is lowest (0.42) at −0.10 eV."]}, "run_times": {"this_property": ["Our DFT code, r²SCAN single point with density of states (5 atoms, 11×11×11 k-mesh, 20×20×20 k-mesh for the density of states): 11 s on 16 vCPUs (AMD EPYC)."]}}